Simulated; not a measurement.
{"formula": "C16H8Cl2N6NiO4", "space_group": "P-1", "property": "infrared spectrum", "method": {"name": "r²SCAN+rVV10, from the harmonic vibrations at Γ and the Born charges, with those charges from Berry phases, and with the electronic permittivity in HSE06", "program": "dft", "known_error": "In our tests of r²SCAN on 200 measured infrared and Raman lines of 41 crystals, half of the frequencies were within 1.6% and nine in ten within 7%, soft ones worst, but no intensity was compared with a measurement; none of those tests was on a magnet."}, "notes": ["In our tests HSE06's electronic permittivity was 5% below the measured one in MnO, and 7 to 25% below PBEsol+U's in four oxides.", "By symmetry, the optical modes are 54Ag, seen in Raman spectra alone; and 54Au, seen in infrared spectra alone.", "Only a few kinds of bond are examined in naming a mode's motion, so it may also stretch others.", "The lines are at their harmonic, transverse frequencies. Stability away from Γ wasn't calculated. Intensities are areas, averaged over directions and for a mole of the formula as it's written. A relative one has the largest as 100, and is null where symmetry forbids the line. Only the main shares of the kinetic energy are given.", "Harmonic stretches of bonds to H lie several per cent above the real ones.", "The remaining notes are on the crystal's structure and ground state.", "Without a U, the gap in r²SCAN+rVV10 of a compound with moments on an open d shell can be several times too narrow.", "r²SCAN+rVV10 can choose the wrong magnetic order, or give one to a crystal that really has none."], "caution": "Some of these results are doubtful; see the notes after them.", "structure": {"cell": {"a": 3.531, "b": 6.153, "c": 17.35, "alpha": 90.42, "beta": 98.35, "gamma": 91.9}, "sites": [["Ni", "1a", 0, 0, 0], ["C", "2i", -0.016, 0.0361, 0.8266], ["C", "2i", 0.0622, 0.9474, 0.5765], ["C", "2i", 0.0952, 0.9365, 0.6625], ["C", "2i", 0.093, 0.8543, 0.4471], ["C", "2i", 0.0944, 0.8213, 0.236], ["C", "2i", 0.1607, 0.7937, 0.5246], ["C", "2i", 0.1775, 0.7363, 0.3771], ["C", "2i", 0.212, 0.6306, 0.2045], ["O", "2i", 0.2288, 0.7955, 0.705], ["O", "2i", 0.331, 0.5642, 0.3737], ["N", "2i", 0.0586, 0.8688, 0.3134], ["N", "2i", 0.0784, 0.8669, 0.1082], ["N", "2i", 0.1968, 0.6673, 0.1278], ["H", "2i", 0.0871, 0.874, 0.8277], ["H", "2i", 0.2857, 0.6414, 0.5441], ["H", "2i", 0.2742, 0.5659, 0.0865], ["H", "2i", 0.3054, 0.4796, 0.2307], ["Cl", "2i", 0.5423, 0.2475, 0.0401]], "relaxed_in": "r²SCAN+rVV10", "starting_structure": "a measured one from the Crystallography Open Database"}, "values": {"infrared_active_lines": 54, "strongest_line_cm-1": 3428, "its_intensity_km_per_mol": 3581, "total_intensity_km_per_mol": 11802, "highest_polar_longitudinal_frequency_cm-1": 3446, "lines": [{"frequency_cm-1": 29, "symmetry": "Au", "relative_intensity": 0, "raman_active": false, "kinetic_energy": "C 35%, Cl 22%, Ni 19%"}, {"frequency_cm-1": 45, "symmetry": "Ag", "relative_intensity": null, "raman_active": true, "kinetic_energy": "C 45%, O 34%, N 19%", "motion": "turns C₁₆H₈O₄N₆ groups"}, {"frequency_cm-1": 69, "symmetry": "Au", "relative_intensity": 0, "raman_active": false, "kinetic_energy": "C 33%, Ni 21%, Cl 20%"}, {"frequency_cm-1": 94, "symmetry": "Ag", "relative_intensity": null, "raman_active": true, "kinetic_energy": "C 40%, N 24%, O 23%", "motion": "turns C₁₆H₈O₄N₆ groups"}, {"frequency_cm-1": 100, "symmetry": "Au", "relative_intensity": 0, "raman_active": false, "kinetic_energy": "C 49%, O 21%", "motion": "bends C₁₆H₈O₄N₆ groups"}, {"frequency_cm-1": 109, "symmetry": "Ag", "relative_intensity": null, "raman_active": true, "kinetic_energy": "O 70%, C 24%", "motion": "turns C₁₆H₈O₄N₆ groups"}, {"frequency_cm-1": 112, "symmetry": "Ag", "relative_intensity": null, "raman_active": true, "kinetic_energy": "N 38%, C 30%, O 19%", "motion": "bends C₁₆H₈O₄N₆ groups"}, {"frequency_cm-1": 120, "symmetry": "Au", "relative_intensity": 0, "raman_active": false, "kinetic_energy": "O 57%, C 23%", "motion": "bends C₁₆H₈O₄N₆ groups"}, {"frequency_cm-1": 137, "symmetry": "Au", "relative_intensity": 1, "raman_active": false, "kinetic_energy": "O 44%, C 43%", "motion": "bends C₁₆H₈O₄N₆ groups"}, {"frequency_cm-1": 148, "symmetry": "Ag", "relative_intensity": null, "raman_active": true, "kinetic_energy": "C 48%, N 23%", "motion": "bends C₁₆H₈O₄N₆ groups"}, {"frequency_cm-1": 152, "symmetry": "Au", "relative_intensity": 0, "raman_active": false, "kinetic_energy": "Cl 50%, C 22%"}, {"frequency_cm-1": 153, "symmetry": "Ag", "relative_intensity": null, "raman_active": true, "kinetic_energy": "Cl 89%"}, {"frequency_cm-1": 165, "symmetry": "Ag", "relative_intensity": null, "raman_active": true, "kinetic_energy": "Cl 72%"}, {"frequency_cm-1": 166, "symmetry": "Au", "relative_intensity": 0, "raman_active": false, "kinetic_energy": "C 37%, O 28%, N 17%", "motion": "bends C₁₆H₈O₄N₆ groups"}, {"frequency_cm-1": 185, "symmetry": "Au", "relative_intensity": 0, "raman_active": false, "kinetic_energy": "Cl 51%, C 16%"}, {"frequency_cm-1": 190, "symmetry": "Ag", "relative_intensity": null, "raman_active": true, "kinetic_energy": "N 45%, O 28%, C 23%", "motion": "bends C₁₆H₈O₄N₆ groups"}, {"frequency_cm-1": 202, "symmetry": "Ag", "relative_intensity": null, "raman_active": true, "kinetic_energy": "N 38%, C 24%, Cl 20%", "motion": "bends C₁₆H₈O₄N₆ groups"}, {"frequency_cm-1": 207, "symmetry": "Au", "relative_intensity": 5, "raman_active": false, "kinetic_energy": "Cl 49%, Ni 46%"}, {"frequency_cm-1": 220, "symmetry": "Au", "relative_intensity": 0, "raman_active": false, "kinetic_energy": "N 59%, C 17%", "motion": "bends C₁₆H₈O₄N₆ groups"}, {"frequency_cm-1": 224, "symmetry": "Au", "relative_intensity": 3, "raman_active": false, "kinetic_energy": "O 36%, Ni 33%"}, {"frequency_cm-1": 229, "symmetry": "Ag", "relative_intensity": null, "raman_active": true, "kinetic_energy": "C 72%", "motion": "bends C₁₆H₈O₄N₆ groups"}, {"frequency_cm-1": 235, "symmetry": "Ag", "relative_intensity": null, "raman_active": true, "kinetic_energy": "Cl 33%, C 28%, N 21%", "motion": "bends C₁₆H₈O₄N₆ groups"}, {"frequency_cm-1": 244, "symmetry": "Au", "relative_intensity": 4, "raman_active": false, "kinetic_energy": "Ni 64%, Cl 27%"}, {"frequency_cm-1": 251, "symmetry": "Ag", "relative_intensity": null, "raman_active": true, "kinetic_energy": "Cl 54%, O 16%, C 16%"}, {"frequency_cm-1": 270, "symmetry": "Ag", "relative_intensity": null, "raman_active": true, "kinetic_energy": "C 60%, O 24%", "motion": "bends C₁₆H₈O₄N₆ groups"}, {"frequency_cm-1": 271, "symmetry": "Au", "relative_intensity": 0, "raman_active": false, "kinetic_energy": "Ni 37%, N 25%, O 20%", "motion": "bends C₁₆H₈O₄N₆ groups"}, {"frequency_cm-1": 280, "symmetry": "Ag", "relative_intensity": null, "raman_active": true, "kinetic_energy": "O 47%, C 41%", "motion": "bends C₁₆H₈O₄N₆ groups"}, {"frequency_cm-1": 339, "symmetry": "Au", "relative_intensity": 0, "raman_active": false, "kinetic_energy": "O 45%, C 27%, N 19%", "motion": "bends C₁₆H₈O₄N₆ groups"}, {"frequency_cm-1": 341, "symmetry": "Ag", "relative_intensity": null, "raman_active": true, "kinetic_energy": "O 60%, C 21%", "motion": "bends C₁₆H₈O₄N₆ groups"}, {"frequency_cm-1": 382, "symmetry": "Au", "relative_intensity": 0, "raman_active": false, "kinetic_energy": "C 60%, N 29%", "motion": "bends C₁₆H₈O₄N₆ groups"}, {"frequency_cm-1": 393, "symmetry": "Ag", "relative_intensity": null, "raman_active": true, "kinetic_energy": "C 61%, N 16%", "motion": "bends C₁₆H₈O₄N₆ groups"}, {"frequency_cm-1": 398, "symmetry": "Au", "relative_intensity": 0, "raman_active": false, "kinetic_energy": "C 56%", "motion": "bends C₁₆H₈O₄N₆ groups"}, {"frequency_cm-1": 418, "symmetry": "Ag", "relative_intensity": null, "raman_active": true, "kinetic_energy": "N 49%, C 47%", "motion": "bends C₁₆H₈O₄N₆ groups"}, {"frequency_cm-1": 433, "symmetry": "Au", "relative_intensity": 0, "raman_active": false, "kinetic_energy": "C 59%, N 23%, H 18%", "motion": "bends C₁₆H₈O₄N₆ groups"}, {"frequency_cm-1": 463, "symmetry": "Au", "relative_intensity": 0, "raman_active": false, "kinetic_energy": "C 52%, O 31%", "motion": "bends C₁₆H₈O₄N₆ groups"}, {"frequency_cm-1": 505, "symmetry": "Au", "relative_intensity": 0, "raman_active": false, "kinetic_energy": "C 92%", "motion": "bends C₁₆H₈O₄N₆ groups"}, {"frequency_cm-1": 574, "symmetry": "Ag", "relative_intensity": null, "raman_active": true, "kinetic_energy": "C 54%, O 39%", "motion": "bends C₁₆H₈O₄N₆ groups"}, {"frequency_cm-1": 580, "symmetry": "Au", "relative_intensity": 2, "raman_active": false, "kinetic_energy": "C 60%, O 31%", "motion": "bends C₁₆H₈O₄N₆ groups"}, {"frequency_cm-1": 583, "symmetry": "Ag", "relative_intensity": null, "raman_active": true, "kinetic_energy": "C 70%, O 22%", "motion": "bends C₁₆H₈O₄N₆ groups"}, {"frequency_cm-1": 619, "symmetry": "Au", "relative_intensity": 4, "raman_active": false, "kinetic_energy": "N 47%, C 28%, H 24%", "motion": "bends C₁₆H₈O₄N₆ groups"}, {"frequency_cm-1": 619, "symmetry": "Ag", "relative_intensity": null, "raman_active": true, "kinetic_energy": "N 49%, C 28%, H 23%", "motion": "bends C₁₆H₈O₄N₆ groups"}, {"frequency_cm-1": 642, "symmetry": "Au", "relative_intensity": 1, "raman_active": false, "kinetic_energy": "O 55%, C 41%"}, {"frequency_cm-1": 647, "symmetry": "Au", "relative_intensity": 0, "raman_active": false, "kinetic_energy": "C 48%, H 34%, N 18%", "motion": "bends C₁₆H₈O₄N₆ groups"}, {"frequency_cm-1": 647, "symmetry": "Ag", "relative_intensity": null, "raman_active": true, "kinetic_energy": "C 53%, H 29%, N 18%", "motion": "bends C₁₆H₈O₄N₆ groups"}, {"frequency_cm-1": 653, "symmetry": "Ag", "relative_intensity": null, "raman_active": true, "kinetic_energy": "C 86%", "motion": "bends C₁₆H₈O₄N₆ groups"}, {"frequency_cm-1": 704, "symmetry": "Au", "relative_intensity": 10, "raman_active": false, "kinetic_energy": "H 63%, N 21%, C 16%", "motion": "bends C₁₆H₈O₄N₆ groups"}, {"frequency_cm-1": 708, "symmetry": "Ag", "relative_intensity": null, "raman_active": true, "kinetic_energy": "H 65%, N 18%, C 16%", "motion": "bends C₁₆H₈O₄N₆ groups"}, {"frequency_cm-1": 711, "symmetry": "Ag", "relative_intensity": null, "raman_active": true, "kinetic_energy": "C 60%, O 21%", "motion": "bends C₁₆H₈O₄N₆ groups"}, {"frequency_cm-1": 722, "symmetry": "Au", "relative_intensity": 3, "raman_active": false, "kinetic_energy": "C 70%, N 17%", "motion": "bends C₁₆H₈O₄N₆ groups"}, {"frequency_cm-1": 753, "symmetry": "Ag", "relative_intensity": null, "raman_active": true, "kinetic_energy": "C 80%", "motion": "bends C₁₆H₈O₄N₆ groups"}, {"frequency_cm-1": 761, "symmetry": "Ag", "relative_intensity": null, "raman_active": true, "kinetic_energy": "C 73%", "motion": "bends C₁₆H₈O₄N₆ groups"}, {"frequency_cm-1": 800, "symmetry": "Au", "relative_intensity": 0, "raman_active": false, "kinetic_energy": "C 95%", "motion": "bends C₁₆H₈O₄N₆ groups"}, {"frequency_cm-1": 803, "symmetry": "Ag", "relative_intensity": null, "raman_active": true, "kinetic_energy": "C 69%, N 23%", "motion": "stretches C–C symmetrically"}, {"frequency_cm-1": 814, "symmetry": "Ag", "relative_intensity": null, "raman_active": true, "kinetic_energy": "C 87%", "motion": "bends C₁₆H₈O₄N₆ groups"}, {"frequency_cm-1": 834, "symmetry": "Au", "relative_intensity": 2, "raman_active": false, "kinetic_energy": "H 66%, C 29%", "motion": "bends C₁₆H₈O₄N₆ groups"}, {"frequency_cm-1": 835, "symmetry": "Ag", "relative_intensity": null, "raman_active": true, "kinetic_energy": "H 72%, C 26%", "motion": "bends C₁₆H₈O₄N₆ groups"}, {"frequency_cm-1": 838, "symmetry": "Au", "relative_intensity": 4, "raman_active": false, "kinetic_energy": "C 69%, N 17%", "motion": "bends C₁₆H₈O₄N₆ groups"}, {"frequency_cm-1": 840, "symmetry": "Au", "relative_intensity": 4, "raman_active": false, "kinetic_energy": "C 67%, N 17%", "motion": "bends C₁₆H₈O₄N₆ groups"}, {"frequency_cm-1": 873, "symmetry": "Ag", "relative_intensity": null, "raman_active": true, "kinetic_energy": "H 75%, C 24%", "motion": "bends C₁₆H₈O₄N₆ groups"}, {"frequency_cm-1": 874, "symmetry": "Au", "relative_intensity": 3, "raman_active": false, "kinetic_energy": "H 75%, C 24%", "motion": "bends C₁₆H₈O₄N₆ groups"}, {"frequency_cm-1": 954, "symmetry": "Au", "relative_intensity": 0, "raman_active": false, "kinetic_energy": "H 67%, C 33%", "motion": "bends C₁₆H₈O₄N₆ groups"}, {"frequency_cm-1": 961, "symmetry": "Ag", "relative_intensity": null, "raman_active": true, "kinetic_energy": "H 73%, C 27%", "motion": "bends C₁₆H₈O₄N₆ groups"}, {"frequency_cm-1": 975, "symmetry": "Au", "relative_intensity": 2, "raman_active": false, "kinetic_energy": "N 60%, C 26%", "motion": "bends C₁₆H₈O₄N₆ groups"}, {"frequency_cm-1": 976, "symmetry": "Ag", "relative_intensity": null, "raman_active": true, "kinetic_energy": "N 61%, C 26%", "motion": "bends C₁₆H₈O₄N₆ groups"}, {"frequency_cm-1": 1013, "symmetry": "Ag", "relative_intensity": null, "raman_active": true, "kinetic_energy": "C 78%, H 18%"}, {"frequency_cm-1": 1014, "symmetry": "Au", "relative_intensity": 4, "raman_active": false, "kinetic_energy": "C 69%, H 27%"}, {"frequency_cm-1": 1062, "symmetry": "Ag", "relative_intensity": null, "raman_active": true, "kinetic_energy": "C 52%, N 31%", "motion": "stretches C–C"}, {"frequency_cm-1": 1074, "symmetry": "Au", "relative_intensity": 7, "raman_active": false, "kinetic_energy": "H 52%, N 32%"}, {"frequency_cm-1": 1081, "symmetry": "Ag", "relative_intensity": null, "raman_active": true, "kinetic_energy": "H 49%, N 36%, C 15%"}, {"frequency_cm-1": 1089, "symmetry": "Au", "relative_intensity": 19, "raman_active": false, "kinetic_energy": "N 64%, C 23%", "motion": "stretches C–N antisymmetrically"}, {"frequency_cm-1": 1111, "symmetry": "Ag", "relative_intensity": null, "raman_active": true, "kinetic_energy": "C 57%, N 37%", "motion": "stretches C–N antisymmetrically"}, {"frequency_cm-1": 1124, "symmetry": "Au", "relative_intensity": 1, "raman_active": false, "kinetic_energy": "H 45%, C 38%, N 16%"}, {"frequency_cm-1": 1157, "symmetry": "Ag", "relative_intensity": null, "raman_active": true, "kinetic_energy": "H 60%, C 20%, N 19%", "motion": "bends C₁₆H₈O₄N₆ groups"}, {"frequency_cm-1": 1162, "symmetry": "Au", "relative_intensity": 5, "raman_active": false, "kinetic_energy": "H 58%, C 22%, N 20%", "motion": "bends C₁₆H₈O₄N₆ groups"}, {"frequency_cm-1": 1175, "symmetry": "Au", "relative_intensity": 0, "raman_active": false, "kinetic_energy": "C 89%", "motion": "stretches C–C"}, {"frequency_cm-1": 1202, "symmetry": "Ag", "relative_intensity": null, "raman_active": true, "kinetic_energy": "C 56%, N 30%"}, {"frequency_cm-1": 1242, "symmetry": "Au", "relative_intensity": 10, "raman_active": false, "kinetic_energy": "H 39%, N 31%, C 29%"}, {"frequency_cm-1": 1245, "symmetry": "Ag", "relative_intensity": null, "raman_active": true, "kinetic_energy": "H 74%, C 25%", "motion": "bends C₁₆H₈O₄N₆ groups"}, {"frequency_cm-1": 1262, "symmetry": "Ag", "relative_intensity": null, "raman_active": true, "kinetic_energy": "H 47%, C 28%, N 24%", "motion": "bends C₁₆H₈O₄N₆ groups"}, {"frequency_cm-1": 1297, "symmetry": "Au", "relative_intensity": 4, "raman_active": false, "kinetic_energy": "C 47%, H 31%, N 20%"}, {"frequency_cm-1": 1323, "symmetry": "Ag", "relative_intensity": null, "raman_active": true, "kinetic_energy": "C 74%"}, {"frequency_cm-1": 1378, "symmetry": "Ag", "relative_intensity": null, "raman_active": true, "kinetic_energy": "N 40%, C 36%, H 23%"}, {"frequency_cm-1": 1378, "symmetry": "Au", "relative_intensity": 4, "raman_active": false, "kinetic_energy": "N 41%, C 33%, H 26%"}, {"frequency_cm-1": 1418, "symmetry": "Au", "relative_intensity": 17, "raman_active": false, "kinetic_energy": "C 53%, N 39%", "motion": "stretches C–N"}, {"frequency_cm-1": 1422, "symmetry": "Ag", "relative_intensity": null, "raman_active": true, "kinetic_energy": "C 59%, N 33%"}, {"frequency_cm-1": 1433, "symmetry": "Au", "relative_intensity": 6, "raman_active": false, "kinetic_energy": "C 78%, N 15%", "motion": "stretches C–C antisymmetrically"}, {"frequency_cm-1": 1436, "symmetry": "Ag", "relative_intensity": null, "raman_active": true, "kinetic_energy": "C 66%, N 28%"}, {"frequency_cm-1": 1441, "symmetry": "Au", "relative_intensity": 0, "raman_active": false, "kinetic_energy": "C 87%", "motion": "stretches C–C antisymmetrically"}, {"frequency_cm-1": 1473, "symmetry": "Au", "relative_intensity": 1, "raman_active": false, "kinetic_energy": "C 80%, H 18%", "motion": "stretches C–C antisymmetrically"}, {"frequency_cm-1": 1479, "symmetry": "Au", "relative_intensity": 0, "raman_active": false, "kinetic_energy": "C 95%", "motion": "stretches C–C"}, {"frequency_cm-1": 1508, "symmetry": "Ag", "relative_intensity": null, "raman_active": true, "kinetic_energy": "N 39%, C 33%, H 27%", "motion": "stretches C–N"}, {"frequency_cm-1": 1511, "symmetry": "Au", "relative_intensity": 5, "raman_active": false, "kinetic_energy": "N 39%, C 32%, H 29%", "motion": "stretches C–N"}, {"frequency_cm-1": 1586, "symmetry": "Ag", "relative_intensity": null, "raman_active": true, "kinetic_energy": "C 74%"}, {"frequency_cm-1": 1588, "symmetry": "Au", "relative_intensity": 0, "raman_active": false, "kinetic_energy": "C 73%", "motion": "stretches C–N antisymmetrically"}, {"frequency_cm-1": 1622, "symmetry": "Ag", "relative_intensity": null, "raman_active": true, "kinetic_energy": "C 93%", "motion": "stretches C–C antisymmetrically"}, {"frequency_cm-1": 1638, "symmetry": "Ag", "relative_intensity": null, "raman_active": true, "kinetic_energy": "C 97%", "motion": "stretches C–C"}, {"frequency_cm-1": 1728, "symmetry": "Au", "relative_intensity": 78, "raman_active": false, "kinetic_energy": "C 66%, O 34%", "motion": "stretches C–O"}, {"frequency_cm-1": 1732, "symmetry": "Ag", "relative_intensity": null, "raman_active": true, "kinetic_energy": "C 66%, O 33%", "motion": "stretches C–O"}, {"frequency_cm-1": 1801, "symmetry": "Au", "relative_intensity": 2, "raman_active": false, "kinetic_energy": "C 67%, O 32%", "motion": "stretches C–O"}, {"frequency_cm-1": 1805, "symmetry": "Ag", "relative_intensity": null, "raman_active": true, "kinetic_energy": "C 68%, O 32%", "motion": "stretches C–O"}, {"frequency_cm-1": 3176, "symmetry": "Ag", "relative_intensity": null, "raman_active": true, "kinetic_energy": "H 91%", "motion": "stretches C–H"}, {"frequency_cm-1": 3176, "symmetry": "Au", "relative_intensity": 7, "raman_active": false, "kinetic_energy": "H 91%", "motion": "stretches C–H"}, {"frequency_cm-1": 3266, "symmetry": "Au", "relative_intensity": 5, "raman_active": false, "kinetic_energy": "H 91%", "motion": "stretches C–H"}, {"frequency_cm-1": 3266, "symmetry": "Ag", "relative_intensity": null, "raman_active": true, "kinetic_energy": "H 91%", "motion": "stretches C–H"}, {"frequency_cm-1": 3311, "symmetry": "Au", "relative_intensity": 3, "raman_active": false, "kinetic_energy": "H 91%", "motion": "stretches C–H"}, {"frequency_cm-1": 3311, "symmetry": "Ag", "relative_intensity": null, "raman_active": true, "kinetic_energy": "H 91%", "motion": "stretches C–H"}, {"frequency_cm-1": 3428, "symmetry": "Au", "relative_intensity": 100, "raman_active": false, "kinetic_energy": "H 92%", "motion": "stretches N–H"}, {"frequency_cm-1": 3436, "symmetry": "Ag", "relative_intensity": null, "raman_active": true, "kinetic_energy": "H 92%", "motion": "stretches N–H"}]}, "ground_state": {"method": "r²SCAN+rVV10", "program": "dft", "energy_above_hull_meV_per_atom": 230, "magnetic_order": "ferromagnetic", "kind_of_order_is_decided_in_this_method": false}, "notes_on_the_results": {"notes": ["The Born charges, as means over directions and each element's atoms, are 1.96 for Ni, 0.39 for C, −1.08 for O, −0.75 for N, 0.36 for H and −1.16 for Cl. A line's dipole needn't follow from the mean Born charges, since their principal values run from 1.43 to 2.28 for Ni, from −0.65 to 2.71 for C, from −2.11 to −0.52 for O, from −1.88 to −0.04 for N, from 0.10 to 1.31 for H and from −1.46 to −0.81 for Cl.", "The lowest vibration at Γ, at 29 cm⁻¹, is too near zero to tell whether the crystal would distort.", "The remaining notes are on the crystal's structure and ground state.", "The crystal's relaxation moved far from the starting structure.", "Its volume ends 6% smaller than in the measured structure from which it began. The calculation leaves out thermal and zero-point expansion.", "The magnetic order is undecided, since the lowest states are too close to rank with confidence."]}, "run_times": {"this_property": ["r²SCAN+rVV10 finite-difference Γ-point phonons with their ground state (37 atoms, 64 k-points, spin-polarised): 55 min on 16 vCPUs (Intel Xeon).", "r²SCAN+rVV10 single point with Berry-phase polarisation, 112 runs (37 atoms, 198 k-points, spin-polarised): 37 s to 3.7 min each on 16 vCPUs, summing to 4.0 h.", "HSE06 single point (37 atoms, 20 k-points, spin-polarised): 69 s on 16 vCPUs (Intel Xeon).", "HSE06 DFPT permittivity and Born charges with their ground state (37 atoms, 20 k-points, further k-points of its own for the field's response, spin-polarised): 19 min on 32 vCPUs (Intel Xeon).", "Together these used 89 vCPU-hours."]}}